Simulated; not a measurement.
{"what": "Decomposition of CH3CHO in the gas", "formula": "C2H4O", "about": "The first step by which one uncharged molecule falls into two, in the gas, which competes with atomic layer deposition. Routes of several steps, chains of radicals, reactions between molecules and those on surfaces weren't searched, and any of them can be far faster. The molecule is a precursor, a co-reactant or a possible by-product of a cycle that deposits a conductor, and may never have been made. Formulas show which atoms are joined, and no multiple bonds.", "method": {"program": "Our DFT code, in Gaussian basis sets, with all electrons and scalar relativity (X2C), but for the values that are marked as in plane waves.", "search": "The learned potential OrbMol-v2 searched each species' shapes, conformers and spins. It also ranked the breaking of every bond outside a ring, and the usual eliminations, in which an atom or group moves through a ring of up to six to another that then leaves. It sought the saddles of up to six with low products. DFT followed the loss of each ligand from a metal, and what the potential found likeliest of the rest. Retro-ene steps, those that break two bonds of a ring, and most within one alkyl group weren't searched.", "structures": "The lowest few forms of each low spin, and the saddles, were relaxed in PBE0-D3(BJ), which also gave the harmonic vibrations. That used x2c-TZVPPall on C and H, and the energies' basis on other atoms.", "energies": "Single points on those structures, each with a search for lower electronic states, in x2c-TZVPPall (quadruple zeta from K on) with added diffuse functions, and with no counterpoise correction. Open shells are unrestricted, and so is a singlet where that lowers it. Each species has the spin that is lowest in ωB97M-V, which is the main method, and a saddle has the molecule's. ωB97M(2) is a double hybrid, which can fail badly for a partly filled d shell.", "CCSD(T)": "On restricted Hartree–Fock orbitals, in x2c-TZVPPall, plus MP2's change on going to x2c-QZVPPall with added diffuse functions. Hf to Hg instead have cc-pwCVTZ-PP and cc-pwCVQZ-PP, with core potentials. The valence is correlated, with any shells just under it. It isn't extrapolated to a complete basis.", "ωB97M-V in PySCF": "A repeat in a second code, PySCF, on the same structures, in def2-TZVPPD, which has core potentials beyond Kr and otherwise no relativity.", "plane_waves": "Four functionals that are used on metals' surfaces are shown for comparison, and enter no rate. They are PAW single points on the same structures and spins, with 10 Å or more between periodic images, and cutoffs centred on 510 or 570 eV. RPBE has no dispersion, and optB88-vdW is close kin to rev-vdW-DF2, so their agreement shows little.", "thermal_terms": "An ideal gas of rigid rotors with unscaled harmonic vibrations, in one conformer. The entropy of modes under about 100 cm⁻¹ is damped by Grimme's formula. All the methods share these terms, and the spin–orbit shift.", "charges_and_bond_orders": "Intrinsic charges come from our DFT code's own form of intrinsic atomic orbitals, and bond orders are Wiberg–Mayer indices in similar orbitals.", "rates": "A channel with a saddle has transition-state theory's rate, with no tunnelling. One without is a rough ceiling, as no path was calculated: the equilibrium constant, times the rate at which its products would rejoin at every collision of hard spheres 5 Å across. That ceiling and kT/h cap every channel. A barrier to rejoining, a change of spin or the need to line up can make the real rate lower by powers of ten. Each is then slowed to 100 Pa of N2 by Lindemann and Hinshelwood's formula, with strong collisions and harmonic states. They're forward rates alone, and an error of 10 kJ/mol changes one 8-fold at 300 °C. The shared entropies' error can be tenfold too, and isn't in the spread."}, "check_against_measurements": "On 36 measured main-group bond enthalpies (nearly all to H, halogens or alkyls, and none of them to Ga or In), ωB97M-V is off by a mean of 10 kJ/mol (3.1%), and passes the marks that were set beforehand. Against 5 measured rates of silanes' and aluminium alkyls' eliminations at high pressure, the rates were off by a mean factor of 18.1 in ωB97M-V, 19.8 in PBE0-D3(BJ) and 86.0 in r²SCAN-D4. As free-energy barriers, in ωB97M-V, 8 differences between them of over 0.2 eV (0.68 on average) were 29% off, and 100% had the right sign. So ωB97M-V missed our pass mark (tenfold, with differences under 50% off and 85% right in sign). No transition metal's rate was checked, nor the slowing at low pressure.", "searched": {"starts_of_the_molecule": 24, "channels_ranked_by_the_learned_potential": 4, "saddles_sought": 0, "saddles_that_it_found": 0}, "doubts": ["A molecule with a ring or a multiple bond often falls apart fastest by a shift of hydrogen, a retro-ene step or its ring's opening, which the total lacks."], "channels": [{"reaction": "CH3CHO → CH3 + HCO", "how": "a covalent bond breaks", "products_less_the_molecule": {"enthalpy_at_298_K_kJ_per_mol": {"ωB97M-V": 355.8, "PBE0-D3(BJ)": 352.2, "r²SCAN-D4": 330.3, "ωB97M(2)": 356.5, "CCSD(T)": 349.4, "ωB97M-V in PySCF": 356.3}, "agreement": "They agree on its sign, and span 26 kJ/mol, or 7% of ωB97M-V's.", "the_same_in_plane_waves": {"rev-vdW-DF2": 349.1, "r²SCAN+rVV10": 331.6, "optB88-vdW": 340.8, "RPBE": 322.5}, "PBE0-D3(BJ)_entropy_at_298_K_and_1_bar_J_per_mol_K": 157}, "ceiling_on_the_forward_rate_at_300_°C": {"log10_per_s_in_100_Pa_of_N2": {"ωB97M-V": -16.1, "PBE0-D3(BJ)": -15.8, "r²SCAN-D4": -14.1, "ωB97M(2)": -16.1, "CCSD(T)": -15.6}, "in_ωB97M-V": {"at_high_pressure": {"log10_per_s": -14.1, "Arrhenius_energy_kJ_per_mol": 357, "log10_of_the_prefactor_per_s": 18.4}, "log10_of_the_share_of_10_Pa_of_this_reactant_that_this_step_alone_would_split_at_equilibrium": -10.0}}}, {"reaction": "CH3CHO → CH3CO + H", "how": "a covalent bond breaks", "products_less_the_molecule": {"enthalpy_at_298_K_kJ_per_mol": {"ωB97M-V": 371.5, "PBE0-D3(BJ)": 360.5, "r²SCAN-D4": 357.0, "ωB97M(2)": 371.6, "CCSD(T)": 372.4, "ωB97M-V in PySCF": 371.7}, "agreement": "They agree on its sign, and span 15 kJ/mol, or 4% of ωB97M-V's.", "the_same_in_plane_waves": {"rev-vdW-DF2": 366.6, "r²SCAN+rVV10": 356.7, "optB88-vdW": 363.4, "RPBE": 345.2}, "PBE0-D3(BJ)_entropy_at_298_K_and_1_bar_J_per_mol_K": 120}, "ceiling_on_the_forward_rate_at_300_°C": {"log10_per_s_in_100_Pa_of_N2": {"ωB97M-V": -17.6, "PBE0-D3(BJ)": -16.7, "r²SCAN-D4": -16.4, "ωB97M(2)": -17.6, "CCSD(T)": -17.6}, "in_ωB97M-V": {"at_high_pressure": {"log10_per_s": -16.9, "Arrhenius_energy_kJ_per_mol": 373, "log10_of_the_prefactor_per_s": 17.1}, "log10_of_the_share_of_10_Pa_of_this_reactant_that_this_step_alone_would_split_at_equilibrium": -11.7}}}], "these_channels_together": {"conditions": "10 Pa of the vapour in 100 Pa of N2. In ωB97M-V at 300 °C the fastest is CH3CHO → CH3 + HCO, which has only a ceiling. It's for single molecules, with no oligomer counted.", "fastest_of_them_at_300_°C": "the same in every method", "log10_of_the_ceiling_on_the_forward_rate_per_s": {"100 °C": {"ωB97M-V": -32.8, "PBE0-D3(BJ)": -32.4, "r²SCAN-D4": -29.6, "ωB97M(2)": -32.9, "CCSD(T)": -32.0}, "200 °C": {"ωB97M-V": -22.6, "PBE0-D3(BJ)": -22.3, "r²SCAN-D4": -20.2, "ωB97M(2)": -22.7, "CCSD(T)": -22.0}, "300 °C": {"ωB97M-V": -16.1, "PBE0-D3(BJ)": -15.7, "r²SCAN-D4": -14.1, "ωB97M(2)": -16.1, "CCSD(T)": -15.6}, "400 °C": {"ωB97M-V": -11.5, "PBE0-D3(BJ)": -11.2, "r²SCAN-D4": -9.9, "ωB97M(2)": -11.6, "CCSD(T)": -11.1}}, "spread_across_methods_in_powers_of_ten": {"100 °C": 3.4, "200 °C": 2.6, "300 °C": 2.0, "400 °C": 1.7}, "°C_at_which_the_ceiling_on_the_forward_rate_reaches_0.01_per_s": {"ωB97M-V": "over 800", "PBE0-D3(BJ)": 795, "r²SCAN-D4": 745, "ωB97M(2)": "over 800", "CCSD(T)": 795}, "°C_at_which_CH3CHO → CH3 + HCO_alone_would_split_1%_of_10_Pa_of_its_reactant_at_equilibrium": {"ωB97M-V": "over 800", "PBE0-D3(BJ)": "over 800", "r²SCAN-D4": 775, "ωB97M(2)": "over 800", "CCSD(T)": "over 800"}}, "species": [{"species": "CH3CHO", "spin_in_ωB97M-V": "singlet", "in_PBE0-D3(BJ)": {"bond_lengths_Å": {"C–H": [1.09, 1.11], "C–C": [1.49], "C–O": [1.2]}, "dipole_moment_D": 2.86, "highest_filled_level_eV": -7.52, "orbital_gap_eV": 6.77, "zero_point_energy_kJ_per_mol": 145.8, "entropy_at_298_K_J_per_mol_K": 262, "atoms_Å": "C 0.000 0.000 0.000; H 0.136 1.085 -0.033; H -0.879 -0.221 -0.612; H -0.163 -0.328 1.025; C 1.198 -0.668 -0.592; H 1.428 -0.382 -1.640; O 1.891 -1.462 -0.018"}}, {"species": "CH3", "spin_in_ωB97M-V": "doublet", "in_PBE0-D3(BJ)": {"bond_lengths_Å": {"C–H": [1.08]}, "atoms_Å": "C 0.000 0.000 0.000; H 0.208 0.568 0.894; H -0.318 -1.029 0.076; H 0.110 0.460 -0.970"}}, {"species": "HCO", "spin_in_ωB97M-V": "doublet", "in_PBE0-D3(BJ)": {"bond_lengths_Å": {"C–H": [1.12], "C–O": [1.17]}, "atoms_Å": "C 0.000 0.000 0.000; H 0.622 0.402 -0.844; O -0.229 -1.132 0.178"}}, {"species": "CH3CO", "spin_in_ωB97M-V": "doublet", "in_PBE0-D3(BJ)": {"bond_lengths_Å": {"C–H": [1.09], "C–C": [1.5], "C–O": [1.18]}, "atoms_Å": "C 0.000 0.000 0.000; H 0.512 0.941 0.216; H 0.000 -0.647 0.879; H 0.512 -0.542 -0.796; C -1.417 0.232 -0.418; O -2.005 1.244 -0.534"}}, {"species": "H", "spin_in_ωB97M-V": "doublet"}], "relaxed_again_in_plane_waves": {"method": "From the same search, relaxed in rev-vdW-DF2 with the spin held, and with vibrations by finite differences. Its entropy is harmonic, at 1 bar, with softer modes raised to 50 cm⁻¹.", "species": [{"species": "CH3CHO", "in_rev-vdW-DF2": {"spin": "singlet", "entropy_at_298_K_J_per_mol_K": 263, "wavenumbers_cm⁻¹_(imaginary_as_negative)": "155 497 742 865 1088 1096 1326 1373 1410 1416 1748 2753 2939 2994 3059"}}]}, "run_times": ["search over shapes, conformers and spins, with the learned potential OrbMol-v2, 4 runs (3 to 7 atoms): 11 to 16 s each on 4 vCPUs (AMD EPYC, Intel Xeon).", "rev-vdW-DF2 relaxations and vibrations in plane waves, in our DFT code (7 atoms): 314 s on 8 vCPUs (AMD EPYC).", "single points in four functionals in plane waves, in our DFT code, 6 runs (1 to 7 atoms): 54 to 97 s each on 8 vCPUs (AMD EPYC).", "PBE0-D3(BJ) relaxations and vibrations, in our DFT code, 5 runs (1 to 7 atoms): 3 to 62 s each on 4 vCPUs (AMD EPYC).", "single points in four functionals, with PBE0's charges and bond orders, in our DFT code, 5 runs (1 to 7 atoms): 4 to 32 s each on 4 vCPUs (AMD EPYC).", "survey of the ways to fall apart, with the learned potential OrbMol-v2 (7 atoms): 26 s on 4 vCPUs (AMD EPYC).", "CCSD(T) in a triple-zeta basis, and MP2 in a quadruple-zeta one, in our DFT code, 5 runs (1 to 7 atoms): 2 to 22 s each on 4 vCPUs (AMD EPYC)."]}